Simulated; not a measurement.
{"formula": "HfWB2", "space_group": "Amm2", "property": "Bader charges", "method": {"name": "r²SCAN, with Bader's analysis of the density", "program": "our DFT code", "known_error": "In our tests on over 100 crystals, our DFT code's and VASP's mean charges of an element differed by 0.01 e in the median, and by about 0.3 e at most, in perchlorates, where our DFT code's match a calculation with all the electrons."}, "notes": ["Sites are numbered by element in the order of the structure's list, and are given only where an element's atoms differ by 0.05 e or more.", "A Bader charge is not an oxidation state: in a salt it's usually smaller, and in an alloy it also counts how the atoms share the space.", "Our own script averages the atoms' charges, and gives any maximum of the density on a bond between two like atoms of a non-metal or metalloid to those atoms.", "Electrons between the atoms, as in an electride, count as an atom's unless the density has a maximum there.", "The values leave out spin–orbit coupling."], "structure": {"cell": {"a": 3.157, "b": 3.267, "c": 8.822}, "sites": [["Hf", "2a", 0, 0, 0], ["W", "2b", 0.5, 0, 0.2896], ["B", "2a", 0, 0, 0.7098], ["B", "2b", 0.5, 0, 0.5987]], "relaxed_in": "r²SCAN", "starting_structure": "a calculated one from the Alexandria database"}, "values": {"mean_charges_e": {"Hf": 1.6, "W": 0.38, "B": -0.99}, "charges_of_unlike_sites_e": {"B1": -0.93, "B2": -1.05}, "mean_basin_volumes_Å3": {"Hf": 11.6, "W": 15.3, "B": 9.3}}, "ground_state": {"method": "r²SCAN", "program": "our DFT code", "energy_above_hull_meV_per_atom": 99, "magnetic_order": "none"}, "run_times": {"this_property": ["Our DFT code, r²SCAN single point with Bader charges (4 atoms, 4,400 k-points): 67 s on 4 vCPUs (Intel Xeon)."]}}